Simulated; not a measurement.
{"material": "amorphous Ta₀.₈Mg₀.₂O₁.₃₄N₀.₅₇ on GaN", "family": "amorphous insulators on GaN and silicon carbide", "design": {"channel": "GaN", "host": "Ta", "guest": "Mg", "share": 0.2, "nitrogen": 0.3}, "what": "one periodic stack of amorphous Ta₀.₈Mg₀.₂O₁.₃₄N₀.₅₇ and GaN(0001), with two interfaces", "formula": "Ga120Mg8Ta30H18N144O56", "method": "Quenched from the melt with the learned potential PET-MAD, and partly relaxed in r²SCAN with the channel's inner planes held. The barriers use this stack's line-up, HSE06 edges for the channel, and dielectric-dependent PBE0 edges for the vibrating glass. The channel is two mirrored halves, whose backs are capped with hydrogen and face each other across a gap.", "check_against_measurements": {"summary": "Barriers for holes were compared with 18 photoemission values from three groups, mostly of simple oxides on GaN. A change of insulator within one group's values was 0.63 eV off, against 1.03 eV for predicting no change, but among the metal oxides alone it was hardly better than predicting no change. Barriers for electrons failed the same check (1.6 eV off, no better than no change), and oxynitrides, the interface's own dipole and the other properties are unchecked.", "properties": {"barrier for holes": {"bar": "missed, with an error in a change of 0.63 eV, where 0.5 was allowed and predicting no change gives 1.03", "least_change_taken_as_resolved": "0.65 eV"}}, "failed": {"barrier for electrons": "an error in a change of 1.63 eV, against a bar of 0.50 and 1.60 for predicting no change"}}, "known_limit": "Against 12 measured cases on GaN and SiC, ten of this method's conduction edges were within about 0.8 eV, as often high as low. MgO's was about 3 eV too low, and that of an oxide of Al and Ti 1.5 eV too high. So a change in the barrier for electrons between insulators was no better than predicting none.", "caveats": ["By our own rule, a cell is partly crystallised if its cations' strongest Bragg peak is over half a perfect crystal's. Glassy ones have 0.15 to 0.4 of it, and some lie between.", "The hybrid's gaps of these glasses can miss those of real films by about 2 eV either way. Silica's is 9.9 eV against a measured 8.9 (Afanas'ev and Stesmans, 2000), and MgO's barriers on GaN are 2.3 eV for holes and 0.1 for electrons, against a measured 1.2 and 2.8 (Supardan and colleagues, 2019)."], "against_photoemission": "This very pair wasn't compared. In the check's Ta₂O₅ on GaN, the insulator's conduction edge over the channel's valence edge is 0.78 eV above one group's measured value, and the barrier for holes is 0.44 eV above one group's measured value. Nitrogen moves the valence edge, and this design may miss by another amount.", "quench_ps": 13.8, "partly_crystallised": false, "strongest_bragg_peak_of_the_cations": 0.245, "barriers_ev": {"electrons": 0.445, "holes": 0.316}, "r2scan_gap_at_one_k_point_ev": 2.351, "largest_force_left_ev_angstrom": 0.379, "structure_from_learned_potential": {"lattice_angstrom": [[9.567, 5.524, 0.0], [-9.567, 5.524, 0.0], [0.0, 0.0, 45.984]], "sites_fractional": [["Ga", 0.0023, 0.4989, 0.6097], ["Ga", 0.1634, 0.831, 0.6108], ["Ga", 0.0004, 0.9984, 0.6114], ["Ga", 0.1638, 0.3284, 0.6104], ["Ga", 0.3344, 0.66, 0.6105], ["Ga", 0.3329, 0.1635, 0.6069], ["Ga", 0.4985, 0.4952, 0.6083], ["Ga", 0.6674, 0.8317, 0.6106], ["Ga", 0.4996, 0.9968, 0.6081], ["Ga", 0.6672, 0.329, 0.6096], ["Ga", 0.8329, 0.6625, 0.6106], ["Ga", 0.8337, 0.1666, 0.6083], ["N", 0.1701, 0.6671, 0.5971], ["N", 0.3308, 0.9941, 0.5959], ["N", 0.164, 0.163, 0.5953], ["N", 0.3314, 0.493, 0.5956], ["N", 0.4997, 0.8286, 0.5965], ["N", 0.5016, 0.3306, 0.5952], ["N", 0.6669, 0.664, 0.5966], ["N", 0.8341, 0.9982, 0.5967], ["N", 0.6654, 0.1643, 0.5946], ["N", 0.8347, 0.4981, 0.5965], ["N", 0.996, 0.8298, 0.5967], ["N", 0.0018, 0.3334, 0.5949], ["Ga", 0.1674, 0.6669, 0.5542], ["Ga", 0.3326, 0.9985, 0.5534], ["Ga", 0.1654, 0.1663, 0.5534], ["Ga", 0.3325, 0.4987, 0.5535], ["Ga", 0.5001, 0.8322, 0.5538], ["Ga", 0.5006, 0.3332, 0.5531], ["Ga", 0.6672, 0.6667, 0.5539], ["Ga", 0.8339, 0.9998, 0.554], ["Ga", 0.6668, 0.1669, 0.5529], ["Ga", 0.8338, 0.4999, 0.5538], ["Ga", 0.9994, 0.8332, 0.5541], ["Ga", 0.0007, 0.3336, 0.5533], ["N", 0.0, 0.5, 0.5398], ["N", 0.1667, 0.8333, 0.5398], ["N", 0.0, 0.0, 0.5398], ["N", 0.1667, 0.3333, 0.5398], ["N", 0.3333, 0.6667, 0.5398], ["N", 0.3333, 0.1667, 0.5398], ["N", 0.5, 0.5, 0.5398], ["N", 0.6667, 0.8333, 0.5398], ["N", 0.5, 0.0, 0.5398], ["N", 0.6667, 0.3333, 0.5398], ["N", 0.8333, 0.6667, 0.5398], ["N", 0.8333, 0.1667, 0.5398], ["Ga", 0.0, 0.5, 0.4972], ["Ga", 0.1667, 0.8333, 0.4972], ["Ga", 0.0, 0.0, 0.4972], ["Ga", 0.1667, 0.3333, 0.4972], ["Ga", 0.3333, 0.6667, 0.4972], ["Ga", 0.3333, 0.1667, 0.4972], ["Ga", 0.5, 0.5, 0.4972], ["Ga", 0.6667, 0.8333, 0.4972], ["Ga", 0.5, 0.0, 0.4972], ["Ga", 0.6667, 0.3333, 0.4972], ["Ga", 0.8333, 0.6667, 0.4972], ["Ga", 0.8333, 0.1667, 0.4972], ["N", 0.1667, 0.6667, 0.4833], ["N", 0.3333, 1.0, 0.4833], ["N", 0.1667, 0.1667, 0.4833], ["N", 0.3333, 0.5, 0.4833], ["N", 0.5, 0.8333, 0.4833], ["N", 0.5, 0.3333, 0.4833], ["N", 0.6667, 0.6667, 0.4833], ["N", 0.8333, 1.0, 0.4833], ["N", 0.6667, 0.1667, 0.4833], ["N", 0.8333, 0.5, 0.4833], ["N", 0.0, 0.8333, 0.4833], ["N", 1.0, 0.3333, 0.4833], ["Ga", 0.1667, 0.6667, 0.4407], ["Ga", 0.3333, 1.0, 0.4407], ["Ga", 0.1667, 0.1667, 0.4407], ["Ga", 0.3333, 0.5, 0.4407], ["Ga", 0.5, 0.8333, 0.4407], ["Ga", 0.5, 0.3333, 0.4407], ["Ga", 0.6667, 0.6667, 0.4407], ["Ga", 0.8333, 1.0, 0.4407], ["Ga", 0.6667, 0.1667, 0.4407], ["Ga", 0.8333, 0.5, 0.4407], ["Ga", 0.0, 0.8333, 0.4407], ["Ga", 1.0, 0.3333, 0.4407], ["N", 0.0, 0.5, 0.4268], ["N", 0.1667, 0.8333, 0.4268], ["N", 0.0, 0.0, 0.4268], ["N", 0.1667, 0.3333, 0.4268], ["N", 0.3333, 0.6667, 0.4268], ["N", 0.3333, 0.1667, 0.4268], ["N", 0.5, 0.5, 0.4268], ["N", 0.6667, 0.8333, 0.4268], ["N", 0.5, 0.0, 0.4268], ["N", 0.6667, 0.3333, 0.4268], ["N", 0.8333, 0.6667, 0.4268], ["N", 0.8333, 0.1667, 0.4268], ["Ga", 0.0, 0.5, 0.3842], ["Ga", 0.1667, 0.8333, 0.3842], ["Ga", 0.0, 0.0, 0.3842], ["Ga", 0.1667, 0.3333, 0.3842], ["Ga", 0.3333, 0.6667, 0.3842], ["Ga", 0.3333, 0.1667, 0.3842], ["Ga", 0.5, 0.5, 0.3842], ["Ga", 0.6667, 0.8333, 0.3842], ["Ga", 0.5, 0.0, 0.3842], ["Ga", 0.6667, 0.3333, 0.3842], ["Ga", 0.8333, 0.6667, 0.3842], ["Ga", 0.8333, 0.1667, 0.3842], ["N", 0.1667, 0.6667, 0.3703], ["N", 0.3333, 1.0, 0.3703], ["N", 0.1667, 0.1667, 0.3703], ["N", 0.3333, 0.5, 0.3703], ["N", 0.5, 0.8333, 0.3703], ["N", 0.5, 0.3333, 0.3703], ["N", 0.6667, 0.6667, 0.3703], ["N", 0.8333, 1.0, 0.3703], ["N", 0.6667, 0.1667, 0.3703], ["N", 0.8333, 0.5, 0.3703], ["N", 0.0, 0.8333, 0.3703], ["N", 1.0, 0.3333, 0.3703], ["H", 0.3333, 1.0, 0.3481], ["H", 0.1667, 0.1667, 0.3481], ["H", 0.3333, 0.5, 0.3481], ["H", 0.5, 0.8333, 0.3481], ["H", 0.6667, 0.6667, 0.3481], ["H", 0.6667, 0.1667, 0.3481], ["H", 0.8333, 0.5, 0.3481], ["H", 0.0, 0.8333, 0.3481], ["H", 1.0, 0.3333, 0.3481], ["Ga", 0.0053, 0.5009, 0.9984], ["Ga", 0.1675, 0.8373, 0.9991], ["Ga", 0.0025, 0.0061, 0.0026], ["Ga", 0.17, 0.3344, 0.9996], ["Ga", 0.34, 0.6744, 0.9988], ["Ga", 0.339, 0.1723, 0.9983], ["Ga", 0.5072, 0.5133, 0.9993], ["Ga", 0.6705, 0.8408, 0.0021], ["Ga", 0.4969, 0.0004, 0.0023], ["Ga", 0.6788, 0.3327, 0.0016], ["Ga", 0.8362, 0.6697, 0.9978], ["Ga", 0.8239, 0.1797, 0.0019], ["N", 0.1696, 0.67, 0.0124], ["N", 0.3302, 0.0027, 0.0142], ["N", 0.173, 0.1717, 0.0144], ["N", 0.3347, 0.5042, 0.013], ["N", 0.501, 0.8358, 0.015], ["N", 0.5108, 0.3435, 0.0121], ["N", 0.6735, 0.6739, 0.0141], ["N", 0.8355, 0.0124, 0.0134], ["N", 0.6559, 0.1602, 0.0184], ["N", 0.8418, 0.5064, 0.0134], ["N", 0.0006, 0.836, 0.0136], ["N", 0.0036, 0.3352, 0.0138], ["Ga", 0.167, 0.667, 0.0556], ["Ga", 0.3325, 0.0006, 0.0564], ["Ga", 0.1685, 0.168, 0.0565], ["Ga", 0.3335, 0.5007, 0.0559], ["Ga", 0.4996, 0.8334, 0.057], ["Ga", 0.5015, 0.3346, 0.0555], ["Ga", 0.6679, 0.6668, 0.0564], ["Ga", 0.8335, 0.002, 0.0566], ["Ga", 0.6652, 0.1656, 0.0589], ["Ga", 0.8351, 0.5015, 0.056], ["Ga", 0.0, 0.8326, 0.0561], ["Ga", 0.0011, 0.334, 0.0564], ["N", 0.0, 0.5, 0.0704], ["N", 0.1667, 0.8333, 0.0704], ["N", 0.0, 0.0, 0.0704], ["N", 0.1667, 0.3333, 0.0704], ["N", 0.3333, 0.6667, 0.0704], ["N", 0.3333, 0.1667, 0.0704], ["N", 0.5, 0.5, 0.0704], ["N", 0.6667, 0.8333, 0.0704], ["N", 0.5, 0.0, 0.0704], ["N", 0.6667, 0.3333, 0.0704], ["N", 0.8333, 0.6667, 0.0704], ["N", 0.8333, 0.1667, 0.0704], ["Ga", 0.0, 0.5, 0.113], ["Ga", 0.1667, 0.8333, 0.113], ["Ga", 0.0, 0.0, 0.113], ["Ga", 0.1667, 0.3333, 0.113], ["Ga", 0.3333, 0.6667, 0.113], ["Ga", 0.3333, 0.1667, 0.113], ["Ga", 0.5, 0.5, 0.113], ["Ga", 0.6667, 0.8333, 0.113], ["Ga", 0.5, 0.0, 0.113], ["Ga", 0.6667, 0.3333, 0.113], ["Ga", 0.8333, 0.6667, 0.113], ["Ga", 0.8333, 0.1667, 0.113], ["N", 0.1667, 0.6667, 0.1269], ["N", 0.3333, 1.0, 0.1269], ["N", 0.1667, 0.1667, 0.1269], ["N", 0.3333, 0.5, 0.1269], ["N", 0.5, 0.8333, 0.1269], ["N", 0.5, 0.3333, 0.1269], ["N", 0.6667, 0.6667, 0.1269], ["N", 0.8333, 1.0, 0.1269], ["N", 0.6667, 0.1667, 0.1269], ["N", 0.8333, 0.5, 0.1269], ["N", 0.0, 0.8333, 0.1269], ["N", 1.0, 0.3333, 0.1269], ["Ga", 0.1667, 0.6667, 0.1694], ["Ga", 0.3333, 1.0, 0.1694], ["Ga", 0.1667, 0.1667, 0.1694], ["Ga", 0.3333, 0.5, 0.1694], ["Ga", 0.5, 0.8333, 0.1694], ["Ga", 0.5, 0.3333, 0.1694], ["Ga", 0.6667, 0.6667, 0.1694], ["Ga", 0.8333, 1.0, 0.1694], ["Ga", 0.6667, 0.1667, 0.1694], ["Ga", 0.8333, 0.5, 0.1694], ["Ga", 0.0, 0.8333, 0.1694], ["Ga", 1.0, 0.3333, 0.1694], ["N", 0.0, 0.5, 0.1834], ["N", 0.1667, 0.8333, 0.1834], ["N", 0.0, 0.0, 0.1834], ["N", 0.1667, 0.3333, 0.1834], ["N", 0.3333, 0.6667, 0.1834], ["N", 0.3333, 0.1667, 0.1834], ["N", 0.5, 0.5, 0.1834], ["N", 0.6667, 0.8333, 0.1834], ["N", 0.5, 0.0, 0.1834], ["N", 0.6667, 0.3333, 0.1834], ["N", 0.8333, 0.6667, 0.1834], ["N", 0.8333, 0.1667, 0.1834], ["Ga", 0.0, 0.5, 0.2259], ["Ga", 0.1667, 0.8333, 0.2259], ["Ga", 0.0, 0.0, 0.2259], ["Ga", 0.1667, 0.3333, 0.2259], ["Ga", 0.3333, 0.6667, 0.2259], ["Ga", 0.3333, 0.1667, 0.2259], ["Ga", 0.5, 0.5, 0.2259], ["Ga", 0.6667, 0.8333, 0.2259], ["Ga", 0.5, 0.0, 0.2259], ["Ga", 0.6667, 0.3333, 0.2259], ["Ga", 0.8333, 0.6667, 0.2259], ["Ga", 0.8333, 0.1667, 0.2259], ["N", 0.1667, 0.6667, 0.2398], ["N", 0.3333, 1.0, 0.2398], ["N", 0.1667, 0.1667, 0.2398], ["N", 0.3333, 0.5, 0.2398], ["N", 0.5, 0.8333, 0.2398], ["N", 0.5, 0.3333, 0.2398], ["N", 0.6667, 0.6667, 0.2398], ["N", 0.8333, 1.0, 0.2398], ["N", 0.6667, 0.1667, 0.2398], ["N", 0.8333, 0.5, 0.2398], ["N", 0.0, 0.8333, 0.2398], ["N", 1.0, 0.3333, 0.2398], ["H", 0.3333, 1.0, 0.262], ["H", 0.1667, 0.1667, 0.262], ["H", 0.3333, 0.5, 0.262], ["H", 0.5, 0.8333, 0.262], ["H", 0.6667, 0.6667, 0.262], ["H", 0.6667, 0.1667, 0.262], ["H", 0.8333, 0.5, 0.262], ["H", 0.0, 0.8333, 0.262], ["H", 1.0, 0.3333, 0.262], ["O", 0.6825, 0.8318, 0.6503], ["Ta", 0.137, 0.2586, 0.8131], ["O", 0.0222, 0.4964, 0.6498], ["O", 0.5212, 0.0165, 0.6478], ["O", 0.6601, 0.8407, 0.9625], ["N", 0.1202, 0.2694, 0.8551], ["O", 0.5092, 0.4893, 0.6496], ["Ta", 0.0744, 0.1514, 0.9339], ["N", 0.4825, 0.2694, 0.7625], ["Ta", 0.6897, 0.83, 0.6904], ["N", 0.0578, 0.0771, 0.8008], ["N", 0.8434, 0.6673, 0.9569], ["Ta", 0.8761, 0.3251, 0.9375], ["O", 0.5544, 0.8769, 0.7932], ["N", 0.081, 0.4314, 0.893], ["N", 0.059, 0.7194, 0.7081], ["O", 0.2551, 0.2777, 0.9085], ["Ta", 0.3427, 0.8779, 0.9344], ["O", 0.8896, 0.9095, 0.8582], ["Ta", 0.7188, 0.7729, 0.8738], ["Ta", 0.5531, 0.7206, 0.9335], ["O", 0.3208, 0.5844, 0.8547], ["O", 0.9516, 0.2461, 0.7582], ["Mg", 0.4043, 0.3687, 0.9403], ["O", 0.7499, 0.8921, 0.9097], ["Ta", 0.3702, 0.75, 0.8761], ["O", 0.3598, 0.026, 0.9117], ["O", 0.3175, 0.4253, 0.7359], ["Ta", 0.9516, 0.3013, 0.8587], ["O", 0.1761, 0.8388, 0.9578], ["N", 0.6722, 0.851, 0.7417], ["Mg", 0.6131, 0.9822, 0.8318], ["N", 0.7003, 0.015, 0.6953], ["O", 0.6889, 0.4559, 0.7101], ["O", 0.1289, 0.8245, 0.6501], ["O", 0.3944, 0.1139, 0.8452], ["O", 0.3563, 0.6277, 0.6489], ["O", 0.0362, 0.2433, 0.7077], ["O", 0.4185, 0.8974, 0.8486], ["O", 0.6367, 0.1524, 0.8093], ["Ta", 0.1978, 0.1752, 0.6711], ["Ta", 0.8275, 0.1561, 0.7229], ["Mg", 0.2092, 0.5465, 0.9354], ["O", 0.3702, 0.5735, 0.9099], ["O", 0.4799, 0.0045, 0.9621], ["O", 0.9674, 0.2949, 0.8165], ["Ta", 0.7171, 0.0469, 0.9031], ["N", 0.1031, 0.5498, 0.7492], ["Mg", 0.8966, 0.577, 0.7379], ["O", 0.1708, 0.722, 0.8543], ["O", 0.6776, 0.1817, 0.9181], ["O", 0.181, 0.3216, 0.9585], ["O", 0.8087, 0.8316, 0.8017], ["N", 0.1457, 0.3101, 0.6522], ["Ta", 0.5299, 0.4755, 0.8298], ["Ta", 0.6631, 0.4823, 0.67], ["O", 0.3185, 0.1619, 0.6465], ["O", 0.4226, 0.4145, 0.8648], ["Ta", 0.6272, 0.283, 0.737], ["Ta", 0.3721, 0.5178, 0.6781], ["O", 0.4969, 0.554, 0.9596], ["Ta", 0.702, 0.7329, 0.77], ["O", 0.2052, 0.5228, 0.6992], ["O", 0.201, 0.3895, 0.7802], ["O", 0.3598, 0.706, 0.9583], ["N", 0.342, 0.3082, 0.8094], ["O", 0.0741, 0.8149, 0.8098], ["N", 0.7796, 0.1236, 0.865], ["Mg", 0.5196, 0.183, 0.94], ["O", 0.3435, 0.3327, 0.69], ["Ta", 0.9901, 0.3361, 0.6693], ["O", 0.36, 0.1938, 0.9594], ["Ta", 0.0332, 0.8467, 0.6812], ["N", 0.8352, 0.1998, 0.6483], ["N", 0.9071, 0.1656, 0.9254], ["O", 0.3735, 0.821, 0.7346], ["O", 0.0126, 0.0104, 0.9625], ["N", 0.6639, 0.1223, 0.75], ["O", 0.6895, 0.6386, 0.845], ["Mg", 0.0162, 0.8471, 0.9368], ["N", 0.5046, 0.8657, 0.9105], ["O", 0.8603, 0.4565, 0.9124], ["O", 0.856, 0.8245, 0.6955], ["O", 0.0851, 0.0166, 0.9107], ["N", 0.2222, 0.7124, 0.9068], ["Ta", 0.3968, 0.3868, 0.7703], ["N", 0.5331, 0.6457, 0.6973], ["Ta", 0.2556, 0.9103, 0.832], ["Ta", 0.1984, 0.6769, 0.7196], ["O", 0.5443, 0.1719, 0.702], ["O", 0.7905, 0.3994, 0.7593], ["O", 0.0247, 0.0029, 0.6517], ["O", 0.9266, 0.4613, 0.8545], ["O", 0.5845, 0.8137, 0.86], ["Ta", 0.2601, 0.4194, 0.8804], ["N", 0.5404, 0.56, 0.7856], ["O", 0.8128, 0.6818, 0.7525], ["O", 0.1456, 0.9753, 0.8521], ["O", 0.3453, 0.9881, 0.7967], ["N", 0.6481, 0.6401, 0.9069], ["Ta", 0.0368, 0.5981, 0.8843], ["N", 0.6172, 0.3761, 0.8247], ["O", 0.0375, 0.4765, 0.9582], ["N", 0.6611, 0.3319, 0.6514], ["O", 0.9435, 0.696, 0.8982], ["N", 0.8349, 0.3013, 0.7014], ["N", 0.7685, 0.2807, 0.9709], ["Mg", 0.2562, 0.0968, 0.886], ["Ta", 0.5525, 0.9186, 0.7553], ["Ta", 0.9865, 0.9137, 0.8228], ["O", 0.599, 0.3879, 0.9336], ["Ta", 0.6538, 0.1522, 0.6716], ["O", 0.8179, 0.6374, 0.6525], ["Ta", 0.4903, 0.1932, 0.8097], ["Ta", 0.1273, 0.3904, 0.7412], ["O", 0.1542, 0.0195, 0.6984], ["Ta", 0.7575, 0.5608, 0.9242], ["Mg", 0.8195, 0.2722, 0.7869]]}, "structure_after_r2scan": {"lattice_angstrom": [[9.567, 5.524, 0.0], [-9.567, 5.524, 0.0], [0.0, 0.0, 45.984]], "sites_fractional": [["Ga", 0.0031, 0.5001, 0.6096], ["Ga", 0.1642, 0.8318, 0.6109], ["Ga", 0.0011, 0.9992, 0.6111], ["Ga", 0.1645, 0.3292, 0.6103], ["Ga", 0.3355, 0.6607, 0.611], ["Ga", 0.3333, 0.1641, 0.6068], ["Ga", 0.4995, 0.4967, 0.6083], ["Ga", 0.6684, 0.8328, 0.6108], ["Ga", 0.4995, 0.9972, 0.6082], ["Ga", 0.6679, 0.3302, 0.6096], ["Ga", 0.8336, 0.6635, 0.6103], ["Ga", 0.8338, 0.1673, 0.6085], ["N", 0.1714, 0.6681, 0.5972], ["N", 0.3312, 0.9949, 0.5958], ["N", 0.1649, 0.164, 0.5952], ["N", 0.3325, 0.4943, 0.5957], ["N", 0.5004, 0.8294, 0.5967], ["N", 0.502, 0.3317, 0.5952], ["N", 0.6678, 0.6654, 0.5966], ["N", 0.8347, 0.9991, 0.5966], ["N", 0.6656, 0.1649, 0.5947], ["N", 0.8355, 0.4991, 0.5963], ["N", 0.997, 0.8306, 0.5965], ["N", 0.0023, 0.3342, 0.595], ["Ga", 0.1677, 0.6672, 0.5543], ["Ga", 0.3327, 0.9987, 0.5534], ["Ga", 0.1655, 0.1666, 0.5534], ["Ga", 0.3326, 0.4989, 0.5536], ["Ga", 0.5001, 0.8323, 0.554], ["Ga", 0.5007, 0.3334, 0.5531], ["Ga", 0.6673, 0.6671, 0.5539], ["Ga", 0.8339, 0.9999, 0.5541], ["Ga", 0.6668, 0.1669, 0.5531], ["Ga", 0.8338, 0.5, 0.5538], ["Ga", 0.9995, 0.8333, 0.5541], ["Ga", 0.0007, 0.3337, 0.5533], ["N", 0.0, 0.5, 0.5398], ["N", 0.1667, 0.8333, 0.5398], ["N", 0.0, 0.0, 0.5398], ["N", 0.1667, 0.3333, 0.5398], ["N", 0.3333, 0.6667, 0.5398], ["N", 0.3333, 0.1667, 0.5398], ["N", 0.5, 0.5, 0.5398], ["N", 0.6667, 0.8333, 0.5398], ["N", 0.5, 0.0, 0.5398], ["N", 0.6667, 0.3333, 0.5398], ["N", 0.8333, 0.6667, 0.5398], ["N", 0.8333, 0.1667, 0.5398], ["Ga", 0.0, 0.5, 0.4972], ["Ga", 0.1667, 0.8333, 0.4972], ["Ga", 0.0, 0.0, 0.4972], ["Ga", 0.1667, 0.3333, 0.4972], ["Ga", 0.3333, 0.6667, 0.4972], ["Ga", 0.3333, 0.1667, 0.4972], ["Ga", 0.5, 0.5, 0.4972], ["Ga", 0.6667, 0.8333, 0.4972], ["Ga", 0.5, 0.0, 0.4972], ["Ga", 0.6667, 0.3333, 0.4972], ["Ga", 0.8333, 0.6667, 0.4972], ["Ga", 0.8333, 0.1667, 0.4972], ["N", 0.1667, 0.6667, 0.4833], ["N", 0.3333, 1.0, 0.4833], ["N", 0.1667, 0.1667, 0.4833], ["N", 0.3333, 0.5, 0.4833], ["N", 0.5, 0.8333, 0.4833], ["N", 0.5, 0.3333, 0.4833], ["N", 0.6667, 0.6667, 0.4833], ["N", 0.8333, 1.0, 0.4833], ["N", 0.6667, 0.1667, 0.4833], ["N", 0.8333, 0.5, 0.4833], ["N", 0.0, 0.8333, 0.4833], ["N", 1.0, 0.3333, 0.4833], ["Ga", 0.1667, 0.6667, 0.4407], ["Ga", 0.3333, 1.0, 0.4407], ["Ga", 0.1667, 0.1667, 0.4407], ["Ga", 0.3333, 0.5, 0.4407], ["Ga", 0.5, 0.8333, 0.4407], ["Ga", 0.5, 0.3333, 0.4407], ["Ga", 0.6667, 0.6667, 0.4407], ["Ga", 0.8333, 1.0, 0.4407], ["Ga", 0.6667, 0.1667, 0.4407], ["Ga", 0.8333, 0.5, 0.4407], ["Ga", 0.0, 0.8333, 0.4407], ["Ga", 1.0, 0.3333, 0.4407], ["N", 0.0, 0.5, 0.4268], ["N", 0.1667, 0.8333, 0.4268], ["N", 0.0, 0.0, 0.4268], ["N", 0.1667, 0.3333, 0.4268], ["N", 0.3333, 0.6667, 0.4268], ["N", 0.3333, 0.1667, 0.4268], ["N", 0.5, 0.5, 0.4268], ["N", 0.6667, 0.8333, 0.4268], ["N", 0.5, 0.0, 0.4268], ["N", 0.6667, 0.3333, 0.4268], ["N", 0.8333, 0.6667, 0.4268], ["N", 0.8333, 0.1667, 0.4268], ["Ga", 0.0, 0.5, 0.3842], ["Ga", 0.1667, 0.8333, 0.3842], ["Ga", 0.0, 0.0, 0.3842], ["Ga", 0.1667, 0.3333, 0.3842], ["Ga", 0.3333, 0.6667, 0.3842], ["Ga", 0.3333, 0.1667, 0.3842], ["Ga", 0.5, 0.5, 0.3842], ["Ga", 0.6667, 0.8333, 0.3842], ["Ga", 0.5, 0.0, 0.3842], ["Ga", 0.6667, 0.3333, 0.3842], ["Ga", 0.8333, 0.6667, 0.3842], ["Ga", 0.8333, 0.1667, 0.3842], ["N", 0.1667, 0.6667, 0.3703], ["N", 0.3333, 1.0, 0.3703], ["N", 0.1667, 0.1667, 0.3703], ["N", 0.3333, 0.5, 0.3703], ["N", 0.5, 0.8333, 0.3703], ["N", 0.5, 0.3333, 0.3703], ["N", 0.6667, 0.6667, 0.3703], ["N", 0.8333, 1.0, 0.3703], ["N", 0.6667, 0.1667, 0.3703], ["N", 0.8333, 0.5, 0.3703], ["N", 0.0, 0.8333, 0.3703], ["N", 1.0, 0.3333, 0.3703], ["H", 0.3333, 1.0, 0.3481], ["H", 0.1667, 0.1667, 0.3481], ["H", 0.3333, 0.5, 0.3481], ["H", 0.5, 0.8333, 0.3481], ["H", 0.6667, 0.6667, 0.3481], ["H", 0.6667, 0.1667, 0.3481], ["H", 0.8333, 0.5, 0.3481], ["H", 0.0, 0.8333, 0.3481], ["H", 1.0, 0.3333, 0.3481], ["Ga", 0.0016, 0.4981, 0.9981], ["Ga", 0.1644, 0.835, 0.9996], ["Ga", 0.9987, 0.0029, 0.0025], ["Ga", 0.165, 0.3287, 0.9996], ["Ga", 0.3352, 0.6699, 0.9997], ["Ga", 0.3366, 0.1699, 0.9984], ["Ga", 0.5037, 0.5078, 0.0012], ["Ga", 0.6674, 0.8373, 0.0017], ["Ga", 0.4943, 0.9979, 0.0022], ["Ga", 0.6746, 0.3295, 0.0016], ["Ga", 0.8317, 0.6651, 0.9979], ["Ga", 0.8197, 0.1771, 0.001], ["N", 0.1658, 0.6672, 0.0127], ["N", 0.328, 0.0004, 0.0143], ["N", 0.1697, 0.1674, 0.0144], ["N", 0.3298, 0.4994, 0.0135], ["N", 0.4984, 0.8329, 0.0149], ["N", 0.5079, 0.3398, 0.0129], ["N", 0.6709, 0.6718, 0.0145], ["N", 0.8316, 0.0096, 0.0132], ["N", 0.6536, 0.1578, 0.0184], ["N", 0.8386, 0.5028, 0.0136], ["N", 0.9971, 0.8328, 0.0136], ["N", 0.9993, 0.332, 0.0135], ["Ga", 0.1663, 0.6666, 0.0557], ["Ga", 0.3324, 0.0004, 0.0564], ["Ga", 0.1681, 0.1674, 0.0565], ["Ga", 0.3323, 0.4999, 0.0562], ["Ga", 0.4995, 0.8334, 0.0569], ["Ga", 0.5012, 0.3338, 0.0558], ["Ga", 0.668, 0.6672, 0.0566], ["Ga", 0.8328, 0.0019, 0.0563], ["Ga", 0.6651, 0.1654, 0.0588], ["Ga", 0.8347, 0.5011, 0.056], ["Ga", 0.9995, 0.8323, 0.0561], ["Ga", 0.0003, 0.3335, 0.0561], ["N", 0.0, 0.5, 0.0704], ["N", 0.1667, 0.8333, 0.0704], ["N", 0.0, 0.0, 0.0704], ["N", 0.1667, 0.3333, 0.0704], ["N", 0.3333, 0.6667, 0.0704], ["N", 0.3333, 0.1667, 0.0704], ["N", 0.5, 0.5, 0.0704], ["N", 0.6667, 0.8333, 0.0704], ["N", 0.5, 0.0, 0.0704], ["N", 0.6667, 0.3333, 0.0704], ["N", 0.8333, 0.6667, 0.0704], ["N", 0.8333, 0.1667, 0.0704], ["Ga", 0.0, 0.5, 0.113], ["Ga", 0.1667, 0.8333, 0.113], ["Ga", 0.0, 0.0, 0.113], ["Ga", 0.1667, 0.3333, 0.113], ["Ga", 0.3333, 0.6667, 0.113], ["Ga", 0.3333, 0.1667, 0.113], ["Ga", 0.5, 0.5, 0.113], ["Ga", 0.6667, 0.8333, 0.113], ["Ga", 0.5, 0.0, 0.113], ["Ga", 0.6667, 0.3333, 0.113], ["Ga", 0.8333, 0.6667, 0.113], ["Ga", 0.8333, 0.1667, 0.113], ["N", 0.1667, 0.6667, 0.1269], ["N", 0.3333, 1.0, 0.1269], ["N", 0.1667, 0.1667, 0.1269], ["N", 0.3333, 0.5, 0.1269], ["N", 0.5, 0.8333, 0.1269], ["N", 0.5, 0.3333, 0.1269], ["N", 0.6667, 0.6667, 0.1269], ["N", 0.8333, 1.0, 0.1269], ["N", 0.6667, 0.1667, 0.1269], ["N", 0.8333, 0.5, 0.1269], ["N", 0.0, 0.8333, 0.1269], ["N", 1.0, 0.3333, 0.1269], ["Ga", 0.1667, 0.6667, 0.1694], ["Ga", 0.3333, 1.0, 0.1694], ["Ga", 0.1667, 0.1667, 0.1694], ["Ga", 0.3333, 0.5, 0.1694], ["Ga", 0.5, 0.8333, 0.1694], ["Ga", 0.5, 0.3333, 0.1694], ["Ga", 0.6667, 0.6667, 0.1694], ["Ga", 0.8333, 1.0, 0.1694], ["Ga", 0.6667, 0.1667, 0.1694], ["Ga", 0.8333, 0.5, 0.1694], ["Ga", 0.0, 0.8333, 0.1694], ["Ga", 1.0, 0.3333, 0.1694], ["N", 0.0, 0.5, 0.1834], ["N", 0.1667, 0.8333, 0.1834], ["N", 0.0, 0.0, 0.1834], ["N", 0.1667, 0.3333, 0.1834], ["N", 0.3333, 0.6667, 0.1834], ["N", 0.3333, 0.1667, 0.1834], ["N", 0.5, 0.5, 0.1834], ["N", 0.6667, 0.8333, 0.1834], ["N", 0.5, 0.0, 0.1834], ["N", 0.6667, 0.3333, 0.1834], ["N", 0.8333, 0.6667, 0.1834], ["N", 0.8333, 0.1667, 0.1834], ["Ga", 0.0, 0.5, 0.2259], ["Ga", 0.1667, 0.8333, 0.2259], ["Ga", 0.0, 0.0, 0.2259], ["Ga", 0.1667, 0.3333, 0.2259], ["Ga", 0.3333, 0.6667, 0.2259], ["Ga", 0.3333, 0.1667, 0.2259], ["Ga", 0.5, 0.5, 0.2259], ["Ga", 0.6667, 0.8333, 0.2259], ["Ga", 0.5, 0.0, 0.2259], ["Ga", 0.6667, 0.3333, 0.2259], ["Ga", 0.8333, 0.6667, 0.2259], ["Ga", 0.8333, 0.1667, 0.2259], ["N", 0.1667, 0.6667, 0.2398], ["N", 0.3333, 1.0, 0.2398], ["N", 0.1667, 0.1667, 0.2398], ["N", 0.3333, 0.5, 0.2398], ["N", 0.5, 0.8333, 0.2398], ["N", 0.5, 0.3333, 0.2398], ["N", 0.6667, 0.6667, 0.2398], ["N", 0.8333, 1.0, 0.2398], ["N", 0.6667, 0.1667, 0.2398], ["N", 0.8333, 0.5, 0.2398], ["N", 0.0, 0.8333, 0.2398], ["N", 1.0, 0.3333, 0.2398], ["H", 0.3333, 1.0, 0.262], ["H", 0.1667, 0.1667, 0.262], ["H", 0.3333, 0.5, 0.262], ["H", 0.5, 0.8333, 0.262], ["H", 0.6667, 0.6667, 0.262], ["H", 0.6667, 0.1667, 0.262], ["H", 0.8333, 0.5, 0.262], ["H", 0.0, 0.8333, 0.262], ["H", 1.0, 0.3333, 0.262], ["O", 0.6831, 0.8355, 0.6505], ["Ta", 0.1338, 0.2659, 0.8113], ["O", 0.0219, 0.4964, 0.6496], ["O", 0.5173, 0.0171, 0.6479], ["O", 0.6517, 0.8304, 0.9619], ["N", 0.1233, 0.2835, 0.8532], ["O", 0.5135, 0.4916, 0.6493], ["Ta", 0.0589, 0.1398, 0.9334], ["N", 0.4955, 0.2816, 0.7625], ["Ta", 0.6905, 0.8323, 0.6907], ["N", 0.0481, 0.0828, 0.8], ["N", 0.8332, 0.6566, 0.9571], ["Ta", 0.8587, 0.3187, 0.9363], ["O", 0.5655, 0.8873, 0.7917], ["N", 0.078, 0.4364, 0.892], ["N", 0.0592, 0.7238, 0.7079], ["O", 0.2377, 0.2609, 0.9075], ["Ta", 0.3356, 0.8737, 0.935], ["O", 0.8945, 0.8946, 0.8578], ["Ta", 0.7198, 0.7866, 0.8747], ["Ta", 0.5309, 0.7006, 0.9358], ["O", 0.3438, 0.6049, 0.8612], ["O", 0.9584, 0.2522, 0.7573], ["Mg", 0.3864, 0.3649, 0.9399], ["O", 0.781, 0.92, 0.9076], ["Ta", 0.3717, 0.7729, 0.8751], ["O", 0.3538, 0.0185, 0.9111], ["O", 0.3208, 0.4292, 0.7338], ["Ta", 0.9583, 0.3201, 0.8566], ["O", 0.1701, 0.8364, 0.9585], ["N", 0.6765, 0.8558, 0.7406], ["Mg", 0.6242, 0.9997, 0.83], ["N", 0.6961, 0.0163, 0.6957], ["O", 0.6964, 0.4615, 0.7097], ["O", 0.1325, 0.8276, 0.6502], ["O", 0.4042, 0.1241, 0.8439], ["O", 0.3581, 0.6277, 0.6493], ["O", 0.041, 0.2437, 0.7066], ["O", 0.4263, 0.9079, 0.8445], ["O", 0.6492, 0.1696, 0.8087], ["Ta", 0.1989, 0.1752, 0.6709], ["Ta", 0.834, 0.1589, 0.7223], ["Mg", 0.1937, 0.5432, 0.9348], ["O", 0.3511, 0.5297, 0.9173], ["O", 0.4753, 0.0011, 0.9622], ["O", 0.9746, 0.3111, 0.8142], ["Ta", 0.7126, 0.0433, 0.8997], ["N", 0.1099, 0.5578, 0.7483], ["Mg", 0.8985, 0.586, 0.7369], ["O", 0.1825, 0.7473, 0.8564], ["O", 0.6704, 0.1764, 0.9164], ["O", 0.1687, 0.3026, 0.959], ["O", 0.8098, 0.8316, 0.8017], ["N", 0.1484, 0.3123, 0.6521], ["Ta", 0.518, 0.477, 0.8293], ["Ta", 0.6658, 0.484, 0.6696], ["O", 0.3184, 0.1597, 0.6464], ["O", 0.4121, 0.4078, 0.8648], ["Ta", 0.6364, 0.2905, 0.7366], ["Ta", 0.3738, 0.5177, 0.6786], ["O", 0.4934, 0.5446, 0.962], ["Ta", 0.7021, 0.7374, 0.77], ["O", 0.2058, 0.5258, 0.6989], ["O", 0.2082, 0.3993, 0.7786], ["O", 0.3482, 0.6972, 0.9591], ["N", 0.3416, 0.3117, 0.8077], ["O", 0.0837, 0.8267, 0.8083], ["N", 0.7909, 0.1449, 0.8644], ["Mg", 0.5176, 0.1824, 0.9391], ["O", 0.35, 0.3333, 0.6888], ["Ta", 0.9915, 0.3365, 0.6689], ["O", 0.3636, 0.1965, 0.9597], ["Ta", 0.0339, 0.8484, 0.681], ["N", 0.836, 0.198, 0.6486], ["N", 0.8997, 0.1678, 0.9258], ["O", 0.3779, 0.8277, 0.7341], ["O", 0.9987, 0.0002, 0.9625], ["N", 0.6746, 0.1321, 0.7496], ["O", 0.6529, 0.653, 0.8444], ["Mg", 0.0058, 0.8395, 0.9371], ["N", 0.4945, 0.8526, 0.9115], ["O", 0.8571, 0.4593, 0.911], ["O", 0.8565, 0.8263, 0.6953], ["O", 0.0759, 0.0055, 0.9112], ["N", 0.2172, 0.7109, 0.9075], ["Ta", 0.3998, 0.3928, 0.769], ["N", 0.5348, 0.6476, 0.6975], ["Ta", 0.2654, 0.9281, 0.83], ["Ta", 0.2026, 0.6839, 0.7187], ["O", 0.5491, 0.1761, 0.7018], ["O", 0.7993, 0.4097, 0.7584], ["O", 0.026, 0.0063, 0.6512], ["O", 0.9406, 0.4857, 0.8522], ["O", 0.6067, 0.8633, 0.8631], ["Ta", 0.2587, 0.417, 0.8819], ["N", 0.5388, 0.5644, 0.7852], ["O", 0.8118, 0.6859, 0.7525], ["O", 0.1539, 0.9935, 0.8499], ["O", 0.3562, 0.0076, 0.7948], ["N", 0.6431, 0.6521, 0.908], ["Ta", 0.0356, 0.6056, 0.8847], ["N", 0.6196, 0.391, 0.8254], ["O", 0.0233, 0.4687, 0.958], ["N", 0.6648, 0.3335, 0.6513], ["O", 0.9349, 0.6979, 0.8986], ["N", 0.8401, 0.305, 0.7014], ["N", 0.7535, 0.2735, 0.9701], ["Mg", 0.2463, 0.0926, 0.8867], ["Ta", 0.5591, 0.9269, 0.7538], ["Ta", 0.9904, 0.9187, 0.8217], ["O", 0.5906, 0.3871, 0.9304], ["Ta", 0.6527, 0.1505, 0.6714], ["O", 0.8199, 0.6395, 0.6521], ["Ta", 0.5021, 0.2086, 0.8084], ["Ta", 0.1324, 0.398, 0.74], ["O", 0.1538, 0.0214, 0.6985], ["Ta", 0.7496, 0.5612, 0.9232], ["Mg", 0.8279, 0.2829, 0.785]]}, "definitions": "The barrier for holes is the channel's valence edge less the insulator's, and that for electrons is the insulator's conduction edge less the channel's. By our own rule, the glass's valence edge passes over one filled level for every 20 anions, which in oxides usually puts it 0.2 to 0.7 eV under the highest, and with nitrogen can put it further. Its conduction edge passes over up to as many empty levels that are spread over fewer than ten atoms.", "run_times": ["r²SCAN and HSE06 on the channel's crystal (4 atoms): 11 s on 16 vCPUs (Intel Xeon).", "melt, quench and vibrations of the glass with PET-MAD, 6 runs (102 atoms): 1,471 to 2,422 s each on 4 vCPUs (AMD EPYC, Intel Xeon).", "r²SCAN relaxation of the glass in the DFT code, 6 runs (102 atoms): 153 to 672 s each on 16 vCPUs (AMD EPYC, Intel Xeon).", "levels of the glass in the DFT code, once with HSE06 and twice with dielectric-dependent PBE0, 6 runs (102 atoms): 241 to 508 s each on 16 vCPUs (AMD EPYC, Intel Xeon).", "melt and quench of the insulator on the channel with PET-MAD, 10 runs (286 atoms): 893 to 1,789 s each on 16 vCPUs (AMD EPYC, Intel Xeon).", "r²SCAN relaxation of the stack in the DFT code, 10 runs (376 atoms): 402 to 567 s each on 16 vCPUs (AMD EPYC, Intel Xeon)."]}